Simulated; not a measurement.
{"step": "Ti(Cp)* → Ti* + (Cp)*", "abbreviations": {"Cp": "cyclopentadienyl, C5H5"}, "face": "C54-TiSi₂(131)", "about": "Part of a network of reactions for the thermal atomic layer deposition of TiSi2 on itself. The slab was cut from the crystal at rev-vdW-DF2's lattice (a = 4.805, b = 8.267, c = 8.541 Å), and is 7.5 Å thick, with its lowest 50% of atoms held and Si and Ti outermost. In rev-vdW-DF2 its surface energy is 10% above that of the lowest face that was tried, (111), at chemical potentials midway between those of the film's equilibria with its two neighbouring solids. In rev-vdW-DF2's tests of this slab with Cl, CO and an adatom, a finer k-mesh than the energies' moved an energy of adsorption by up to 0.01 eV (0.8%), a wider cell (where the site was the same) by 0.008 eV (0.5%), and more held layers by 0.01 eV (0.7%), where the percentages are of those energies' mean size. By rev-vdW-DF2's static energies this ending would take up more Si even at the film's Si-poor limit, so a lone fragment here binds to a face that would probably be partly covered. The film is taken to be this form of the crystal, though it may grow in another, or be amorphous.", "method": "Plane-wave PAW DFT in our DFT code. rev-vdW-DF2 made the structures and vibrations, from starts that learned potentials proposed, and r²SCAN+rVV10, optB88-vdW and RPBE are single points on those structures. optB88-vdW is close kin to rev-vdW-DF2, so their agreement shows little, and RPBE has no dispersion, so it binds large fragments too weakly. A star marks what is adsorbed. Each fragment is alone in its cell on a clean face, where a film that grows is crowded and rough. Energies are electronic, with no zero-point energy unless they say so. The slab is Ti24Si48, with its lowest 36 atoms held, in a cell of 1.11 nm² by 25 Å, with a dipole correction. Its k-mesh is 2×2 shifted for structures and 3×3 shifted for energies, which are extrapolated from a Gaussian smearing of 0.2 eV. Each energy had a search for lower electronic states. rev-vdW-DF2's also tested for a magnet, and the other methods have spin only where it found one. Wavenumbers are with the slab held still, so by the reduced mass the stretch of a bond to one of its atoms is too low, by up to about half where that atom is much the lighter. Reactants and products are each at their lowest found, and apart, from runs that aren't among those timed here. Atoms count as bonded within 1.22 times the sum of their covalent radii plus 0.1 Å, and hollows of different stacking aren't told apart.", "search": "The learned potential PET-MAD began 32 scans, and refined the lowest, which it also tried at 24 other places. Another learned potential climbed from 32 copies of the lowest tops. DFT tried 2 of the lowest paths, and a lower one may exist. Moves between sites and conformers are taken to be faster than the step. One calculator jumped between all these structures, which is the likely cause of any warning on its trajectory's energy.", "known_errors": ["Against 15 barriers of small molecules on Ru, Rh, Ir and NiAl, derived from measurements (three are those of functionals that match molecular beams, one of them RPBE), the mean absolute error was 0.41 eV (46% of the mean size) in rev-vdW-DF2, 0.50 (55%) in r²SCAN+rVV10, 0.35 (39%) in optB88-vdW and 0.16 (18%) in RPBE. On average rev-vdW-DF2 put the 7 from the gas 0.56 eV (77%) too low, the 5 splittings on the surface 0.29 eV (31%) too low and the 3 recombinations 0.28 eV (22%) too high. In rev-vdW-DF2, 29 differences between them of over 0.2 eV (0.87 on average) were 58% off, and 86% had the right sign. So rev-vdW-DF2 missed our pass mark (0.2 eV and 25%, with differences under 50% off and 85% right in sign). RPBE met it. Trends between faces are barely tested. No measured case had a halogen, a precursor or a large ligand, or was on Mo or a silicide.", "In all 26 whole reactions that were checked against tabulated enthalpies (of metal halides, carbonyls and RuO₄), all four methods put the way from the gaseous precursor to the film too far uphill, by a mean 1.6 to 1.9 eV a molecule (47% to 57% of the mean size). Their spread doesn't show this error, and how it's shared among the steps is unknown.", "A random 162 steps were searched again on PET-MAD alone, about three times as hard and from another seed. In rev-vdW-DF2 its top was over 0.1 eV lower (about 14% of a typical barrier) in 24, and that much higher in 11. Only 10 of the lower ones were converged saddles that lead to the products, and those were at most 0.5 eV lower.", "As a test of the program alone, VASP made r²SCAN+rVV10 single points on the same structures for 1099 steps of smaller fragments without spin. Its barriers differed from our DFT code's by a mean 0.004 eV (0.6% of their mean size), and by at most 0.03."], "outcome": "The top is a saddle that was converged on DFT's forces, with a negative curvature along its mode. DFT relaxations from its two sides gave the structures before and after it. Those could stop at 0.05 eV/Å, so either may be a shelf and no true minimum.", "top_above_the_reactants_eV": {"rev-vdW-DF2": 1.71, "r²SCAN+rVV10": 1.93, "optB88-vdW": 1.67, "RPBE": 1.84, "range": "0.26 eV, 15% of their mean size (0.26 eV without RPBE)"}, "reaction_energy_eV": {"rev-vdW-DF2": 0.65, "r²SCAN+rVV10": 0.88, "optB88-vdW": 0.68, "RPBE": 0.89, "range": "0.24 eV, 31% of their mean size (0.23 eV without RPBE)", "signs": "agree"}, "rates": {"about": "By transition-state theory, at kT/h over the highest in free energy of the top and the two sides, with no tunnelling, diffusion or count of equivalent paths. Where two fragments meet, a constant is per site, and is to be multiplied by both coverages. The adsorbate's atoms vibrate harmonically on a rigid slab, with imaginary modes and those under 50 cm⁻¹ raised to that, which understates the entropy of what is loosely bound.", "°C": [200, 300, 400], "forward": {"rev-vdW-DF2_zero_point_change_to_the_top_eV": -0.05, "rev-vdW-DF2_prefactor_over_the_top_at_300_°C_per_s": "8.4e+12", "log10_rate_constant_per_s": {"rev-vdW-DF2": [-4.8, -1.7, 0.5], "r²SCAN+rVV10": [-7.2, -3.6, -1.1], "optB88-vdW": [-4.4, -1.3, 0.9], "RPBE": [-6.2, -2.8, -0.4], "range": [2.8, 2.3, 2.0], "range_without_RPBE": [2.8, 2.3, 2.0]}}, "backward": {"rev-vdW-DF2_zero_point_change_to_the_top_eV": -0.07, "rev-vdW-DF2_prefactor_over_the_top_at_300_°C_per_s": "1.5e+13", "log10_rate_constant_per_s": {"rev-vdW-DF2": [2.5, 4.4, 5.8], "r²SCAN+rVV10": [2.6, 4.5, 5.8], "optB88-vdW": [3.3, 5.1, 6.3], "RPBE": [3.7, 5.4, 6.6], "range": [1.2, 1.0, 0.8], "range_without_RPBE": [0.8, 0.7, 0.5]}}}, "in_rev-vdW-DF2": {"apart": {"Ti(Cp)*": "Ti to 3 Si and 2 Ti; C to 1 Ti", "Ti*": "Ti to 4 Si and 1 Ti", "(Cp)*": "C to 1 Ti (×5)"}, "along_the_path": {"before": {"eV_against_the_top_on_the_structures_mesh": -0.42, "parting_Ti1–C10_Å": 2.3, "bonded": "Ti to 4 Si and 1 Ti; C to 1 Ti"}, "top": {"eV_against_the_top_on_the_structures_mesh": 0.0, "parting_Ti1–C10_Å": 2.79, "bonded": "Ti to 4 Si and 1 Ti; C to 1 Ti (×2)"}, "after": {"eV_against_the_top_on_the_structures_mesh": -0.75, "parting_Ti1–C10_Å": 3.89, "bonded": "Ti to 4 Si and 1 Ti; C to 1 Ti (×5)"}}, "at_the_top": {"bonds_to_the_slab_Å": {"Ti1–Si(s)": [2.37, 2.43, 2.48, 3.12], "Ti1–Ti(s)": [2.99], "C4–Ti(s)": [2.55], "C6–Ti(s)": [2.34]}, "own_bonds_Å": {"C2–C4": 1.42, "C4–C6": 1.43, "C6–C8": 1.42, "C2–C10": 1.42, "C8–C10": 1.43}, "bader_charge_e": 0.46, "bader_charges_e": {"Ti1": 1.02, "C2": -0.08, "C4": -0.15, "C6": -0.21, "C8": -0.09, "C10": -0.15}, "work_function_eV": {"clean": 4.38, "with_it": 4.07}, "d_band_centre_of_the_bonded_atoms_when_clean_eV": 1.09, "largest_move_of_a_slab_atom_Å": 0.42, "wavenumbers_cm-1": "97i 57 65 129 149 153 178 254 267 580 592 688 721 739 806 813 829 847 984 988 1024 1041 1104 1229 1314 1335 1396 1410 2966 3093 3111 3130 3137", "structure_Å": "Ti1 0.00 0.00 1.11; C2 2.63 -1.29 2.68; H3 1.99 -2.17 2.79; C4 4.04 -1.34 2.47; H5 4.64 -2.25 2.47; C6 4.52 0.00 2.47; H7 5.57 0.30 2.49; C8 3.41 0.87 2.60; H9 3.45 1.95 2.65; C10 2.24 0.06 2.77; H11 1.28 0.46 3.13; Ti(s) -2.43 0.03 -0.63; Si(s) 0.06 -1.28 -0.88; Si(s) 1.84 0.82 -0.25; Si(s) -1.84 -2.36 0.25; Si(s) -1.02 2.02 0.11; Ti(s) 4.18 -0.27 0.17"}}, "run_times": ["a search for a fragment's poses with the learned potential PET-MAD (83 atoms): 693 s on 16 vCPUs (AMD EPYC).", "a search for a step's saddles with the learned potential PET-MAD (83 atoms): 2,461 s on 16 vCPUs (Intel Xeon).", "rev-vdW-DF2 search for a saddle and its ends in our DFT code, with the learned potential PET-MAD choosing the steps, 2 runs (83 atoms): 663 to 1,422 s each on 16 vCPUs (AMD EPYC, Intel Xeon).", "rev-vdW-DF2 relaxation of a slab in our DFT code (72 atoms): 31 s on 16 vCPUs (AMD EPYC).", "rev-vdW-DF2 single point on a slab in our DFT code, with a search for lower electronic states, 3 runs (72 to 83 atoms): 14 to 344 s each on 16 vCPUs (AMD EPYC).", "r²SCAN+rVV10 single point on a slab in our DFT code, with a search for lower electronic states, 2 runs (72 to 83 atoms): 104 to 128 s each on 16 vCPUs (AMD EPYC).", "optB88-vdW single point on a slab in our DFT code, with a search for lower electronic states, 2 runs (72 to 83 atoms): 31 to 55 s each on 16 vCPUs (AMD EPYC).", "RPBE single point on a slab in our DFT code, with a search for lower electronic states, 2 runs (72 to 83 atoms): 38 to 40 s each on 16 vCPUs (Intel Xeon).", "searches for saddles and their ends with a learned potential, and not DFT (83 atoms): 44 s on one shared H100.", "rev-vdW-DF2 force constants of an adsorbate by finite differences in our DFT code, 2 runs (83 atoms): 998 to 2,827 s each on 16 vCPUs (Intel Xeon)."]}